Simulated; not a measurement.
{"formula": "V2MoF8", "space_group": "C2/m", "property": "magnetic moments under pressure", "method": {"name": "r²SCAN+U (U = 1 eV on V and 2.7 eV on Mo), from cells of slightly less and more volume with the shape and atoms relaxed, at 0 K", "program": "dft", "known_error": "In our tests of r²SCAN on three strongly magnetic metals, the net moment's fall with pressure was within 12% of the measured one in two of them, but three times too small in YFe₂, and in 29 crystals whose d ln m/d ln V was 1 or more, another meta-GGA found no magnetic order in half, and typically differed by a factor of two in the rest."}, "notes": ["The remaining notes are on the crystal's structure and ground state.", "r²SCAN+U can choose the wrong magnetic order, or give one to a crystal that really has none."], "caution": "The crystal's structure or ground state is in some doubt; see the notes after the results.", "structure": {"cell": {"a": 9.659, "b": 6.962, "c": 4.182, "beta": 90.98}, "sites": [["V", "4i", 0.38, 0, 0.7494], ["Mo", "2a", 0, 0, 0], ["F", "4i", 0.18, 0, 0.7447], ["F", "4i", 0.4068, 0, 0.2477], ["F", "8j", 0.1013, 0.2192, 0.243]], "relaxed_in": "r²SCAN+U (U = 1 eV on V and 2.7 eV on Mo)", "starting_structure": "a calculated one from the Alexandria database"}, "values": {"log_moment_slope_with_log_volume": 0.09, "hydrostatic_bulk_modulus_GPa": 78.5}, "ground_state": {"method": "r²SCAN+U", "program": "dft", "energy_above_hull_meV_per_atom": 70, "magnetic_order": "antiferromagnetic", "kind_of_order_is_decided_in_this_method": false}, "notes_on_the_results": {"notes": ["With 2% less and more volume (steps of 0.02 in ln V), and the shape and atoms relaxed, in the same magnetic order, the pressure changes by +1.65 and −1.50 GPa, which is a bulk modulus of 78.5 GPa. Each 1% of volume changes a by 0.45%, b by 0.21% and c by 0.34%, and the angles too.", "The integral of the spin density's size, which is 0.72 μB per atom, changes by −0.18% when squeezed and by +0.17% when stretched, so d ln m/d ln V is 0.09.", "The remaining notes are on the crystal's structure and ground state.", "The lowest calculated mixture of competing phases rests on the fitted energy of Mo, with which that metal's compounds are usually off by 0.1 eV for each of its atoms, and seldom by over 0.3. Alloys and other metal-rich compounds of Mo are left out in r²SCAN+U, and one of them might lower the mixture.", "The magnetic order is undecided, since the lowest states are too close to rank with confidence.", "The ground state's Fermi level lies less than 0.1 eV above a gap of about 0.9 eV, with 2 electrons between them for every 22 atoms, and about 0.1 eV below a gap of about 2.4 eV, with 2 holes between them for every 22 atoms.", "The crystal comes out as a metal with its U, which suits insulators: a U favours moments, and an order of charges or orbitals that would open a gap can be missed."]}, "run_times": {"this_property": ["r²SCAN+U relaxation in a fixed cell, 9 runs (22 atoms, 294 k-points, spin-polarised): from 30 s (1 step) to 1.7 min (4 steps) on 16 vCPUs, summing to 9.6 min."]}}